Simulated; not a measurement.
{"formula": "Mn2CrV3(PO4)6", "space_group": "P1", "property": "relaxed structure and formation energy", "method": {"name": "r²SCAN+U (U = 1.7 eV on Mn, 1 eV on Cr and 1 eV on V)", "program": "dft", "known_error": "On oxides and halides with a U in our tests, it missed measured formation enthalpies by 0.03 eV per atom and volumes by 1% on average. Its competing phases and elements may have used any of our builds. Put on one zero, their energies agreed within 0.13 meV per atom in nine of ten, but about one magnetic run in fifty ended in another state."}, "notes": ["A learned potential took the relaxation's first steps, and DFT finished it. No distortion of lower symmetry was looked for, except any that an order of spins or orbitals brings, so the crystal may be unstable against one.", "The hull is built from a list of measured and predicted phases of these elements, in the same method. Most of those were relaxed by a learned potential and then loosely by DFT, which in a few left the potential's cell as it was.", "The energies of the metals with a U, and of O₂, F₂ and Cl₂, each have a shift that is fitted to measured formation enthalpies.", "A label such as Mn1 counts that element's sites, in the structure's order.", "The formation energy is relative to Mn's fitted energy, Cr's fitted energy, V's fitted energy, black P (measured enthalpies usually start from red P or else from white P, which lies higher) and O₂'s fitted energy.", "Our list of phases has no other structure of this formula, so none was compared.", "The relaxed crystal is itself among the listed phases, one from the Materials Project.", "Its gap is called direct or indirect in the zone of the magnetic cell, which is twice as large as the crystal's primitive cell and folds its bands.", "In our tests on oxides, the gap in r²SCAN with a U missed measured ones by 0.5 eV on average, and was about as often too wide as too narrow.", "r²SCAN+U can choose the wrong magnetic order, or give one to a crystal that really has none.", "With a U, an order of the d orbitals can distort a crystal far more than it really does."], "caution": "Some of these results are doubtful; see the notes after them.", "values": {"formation_energy_eV_per_atom": -2.488, "energy_above_hull_meV_per_atom": 1, "band_gap_eV": 0.47, "gap_is_direct": true, "least_direct_gap_eV": 0.47, "density_g_per_cm3": 3.37, "volume_Å3_per_atom": 12.12, "magnetic_order": "antiferromagnetic", "kind_of_order_is_decided_in_this_method": true, "net_moment_μB_per_formula_unit": 0.0, "dimensions_of_bonding": 3, "is_polar": true, "nearest_neighbours_Å": {"P–O": 1.5, "V–O": 1.84, "Cr–O": 1.93, "Mn–O": 2.19}, "neighbours": {"Mn1": "6 O (1 at 2.23, 2 at 2.24 and 3 at 2.25 Å)", "Mn2": "6 O at 2.19 to 2.22 Å", "Cr": "6 O (3 at 1.93, 2 at 2.01 and 1 at 2.02 Å) [CrO₆ octahedron, angles 81 to 96°]", "V1 and V3": "6 O at 1.84 to 2.00 Å [VO₆ octahedron, angles 80 to 98°]", "V2": "6 O at 1.93 to 2.06 Å [VO₆ octahedron, angles 81 to 97°]", "P1, P2, P3, P4, P5 and P6": "4 O at 1.50 to 1.55 Å", "O1, O4, O5, O8, O9, O13, O16, O20 and O24": "1 P at 1.50 to 1.55 Å and 1 V at 1.84 to 1.97 Å (P–O–V 153 to 155°)", "O2, O3, O6, O7, O11, O15, O18, O22 and O23": "1 P at 1.53 to 1.55 Å, 1 V at 1.98 to 2.06 Å and 1 Mn at 2.19 to 2.25 Å", "O10, O14 and O19": "1 P at 1.54 Å, 1 Cr at 2.01 to 2.02 Å and 1 Mn at 2.20 to 2.21 Å", "O12, O17 and O21": "1 P at 1.50 Å and 1 Cr at 1.93 Å (P–O–Cr 153 to 154°)"}, "shortest_distances_of_other_pairs_Å": {"Mn–V": 2.93, "Mn–Cr": 2.94}, "lowest_mixture_of_other_formulas": [{"formula": "Mn(VO)2(PO4)2", "space_group": "P2_1/c", "share_of_atoms": 0.278, "formation_energy_eV_per_atom": -2.49, "structure_is_by_analogy": true}, {"formula": "Mn2P2O7", "space_group": "C2/m", "share_of_atoms": 0.204, "formation_energy_eV_per_atom": -2.459}, {"formula": "VP2O7", "space_group": "P-1", "share_of_atoms": 0.185, "formation_energy_eV_per_atom": -2.462, "structure_is_from": "Alexandria"}, {"formula": "CrPO4", "space_group": "Imma", "share_of_atoms": 0.167, "formation_energy_eV_per_atom": -2.47, "structure_is_from": "the Materials Project"}, {"formula": "VPO4", "space_group": "Cmcm", "share_of_atoms": 0.167, "formation_energy_eV_per_atom": -2.574, "structure_is_from": "the Materials Project"}], "energy_above_that_mixture_meV_per_atom": 1}, "structure": {"cell": {"a": 8.487, "b": 8.498, "c": 8.516, "alpha": 60.11, "beta": 60.24, "gamma": 60.23}, "sites": [["Mn", "1a", 0, 0, 0], ["Mn", "1a", 0.4989, 0.4992, 0.5004], ["Cr", "1a", 0.641, 0.6407, 0.6413], ["V", "1a", 0.1453, 0.1445, 0.1445], ["V", "1a", 0.3571, 0.3596, 0.3595], ["V", "1a", 0.8558, 0.8549, 0.8554], ["P", "1a", 0.0379, 0.4592, 0.753], ["P", "1a", 0.2506, 0.9588, 0.5419], ["P", "1a", 0.4589, 0.7514, 0.0373], ["P", "1a", 0.5422, 0.2494, 0.9585], ["P", "1a", 0.7517, 0.0374, 0.4592], ["P", "1a", 0.9583, 0.5414, 0.251], ["O", "1a", 0.0019, 0.3798, 0.1865], ["O", "1a", 0.0621, 0.2627, 0.9184], ["O", "1a", 0.0847, 0.935, 0.737], ["O", "1a", 0.117, 0.5091, 0.308], ["O", "1a", 0.1863, 0.002, 0.38], ["O", "1a", 0.2318, 0.4509, 0.5906], ["O", "1a", 0.2623, 0.916, 0.0635], ["O", "1a", 0.304, 0.1188, 0.5118], ["O", "1a", 0.3799, 0.185, 0.0003], ["O", "1a", 0.4145, 0.765, 0.552], ["O", "1a", 0.4493, 0.5867, 0.2315], ["O", "1a", 0.4895, 0.699, 0.8774], ["O", "1a", 0.5104, 0.3007, 0.119], ["O", "1a", 0.5519, 0.4138, 0.7648], ["O", "1a", 0.5875, 0.2313, 0.4501], ["O", "1a", 0.6187, 0.8175, 0.9965], ["O", "1a", 0.6991, 0.8774, 0.4889], ["O", "1a", 0.7381, 0.0837, 0.9332], ["O", "1a", 0.7645, 0.5513, 0.4147], ["O", "1a", 0.8179, 0.9943, 0.6195], ["O", "1a", 0.8778, 0.4902, 0.6997], ["O", "1a", 0.9172, 0.0631, 0.2635], ["O", "1a", 0.9366, 0.7368, 0.085], ["O", "1a", 0.9945, 0.619, 0.8204]], "relaxed_in": "r²SCAN+U (U = 1.7 eV on Mn, 1 eV on Cr and 1 eV on V)", "before_relaxation": {"source": "a calculated one from the Materials Project", "space_group": "R3", "cell": {"a": 8.616, "c": 21.152}, "sites": [["Mn", "3a", 0, 0, 0], ["Mn", "3a", 0, 0, 0.5002], ["Cr", "3a", 0, 0, 0.1425], ["V", "3a", 0, 0, 0.3556], ["V", "3a", 0, 0, 0.644], ["V", "3a", 0, 0, 0.8563], ["P", "9b", 0.0002, 0.2905, 0.2493], ["P", "9b", 0.0002, 0.7083, 0.7498], ["O", "9b", 0.0002, 0.8081, 0.6895], ["O", "9b", 0.0067, 0.1991, 0.1892], ["O", "9b", 0.0206, 0.1852, 0.9207], ["O", "9b", 0.0212, 0.8365, 0.4202], ["O", "9b", 0.1425, 0.6708, 0.4768], ["O", "9b", 0.1426, 0.4722, 0.977], ["O", "9b", 0.1687, 0.483, 0.2471], ["O", "9b", 0.1687, 0.6885, 0.7447]]}}, "notes_on_the_results": {"notes": ["The crystal's structure is within 0.1 Å of space group R3.", "The crystal's relaxation began in space group R3 with 36 atoms in the primitive cell, and didn't keep that symmetry.", "Through its 6 O, Mn1 shares faces with 2 V, and corners with 6 P. Through its 6 O, Mn2 shares faces with 1 Cr and 1 V, and corners with 6 P. Through its 6 O, Cr shares a face with 1 Mn, and corners with 6 P. Through its 6 O, each V shares a face with 1 Mn, and corners with 6 P. Through its 4 O, each P shares corners with 2 Mn, 1 Cr and 3 V.", "Occupations of the d shells' natural orbitals, out of 1 for each spin, with U = 1 eV on Cr and 1.7 eV on Mn and 1 eV on V: Mn2, majority 1.00 × 2, 0.99 × 3 and minority 0.08, 0.07, 0.02 × 3; Mn1, majority 1.00 × 2, 0.99 × 3 and minority 0.07 × 2, 0.02 × 2, 0.01; Cr, majority 0.98, 0.97 × 2, 0.27 × 2 and minority 0.22 × 2, 0.09 × 2, 0.08; V3, majority 0.98, 0.31, 0.30, 0.24, 0.23 and minority 0.27 × 2, 0.18 × 2, 0.11. Other sites are left out.", "The electrons with a U may settle in several states, and this is the lowest that a search found in this cell. The orbitals with a U have less symmetry than the starting structure, and the atoms were free to follow."]}, "run_times": {"relaxation_and_ground_state": ["The learned potential PET-OMat, first guess at the structure, which DFT may not use (36 atoms): 11 s on 4 vCPUs (Intel Xeon).", "r²SCAN+U single point (36 atoms, 3×3×3 k-mesh, spin-polarised): 45 s on 16 vCPUs (AMD EPYC).", "r²SCAN+U search for the lowest filling of the orbitals, 2 runs (36 atoms, spin-polarised, light settings): 15 min (8 k-points) and 31 min (9 k-points) on 4 vCPUs (AMD EPYC).", "r²SCAN+U search for the lowest filling of the orbitals (72 atoms, 4 k-points, spin-polarised, light settings): 85 s on 16 vCPUs (AMD EPYC).", "r²SCAN+U single point, 78 runs (spin-polarised): from 37 s (72 atoms, 8 k-points, light settings) to 5.6 min (72 atoms, 45 k-points) on 16 vCPUs (AMD EPYC), summing to 1.9 h.", "r²SCAN+U relaxation, 7 runs (spin-polarised): from 2.9 min (36 atoms, 90 k-points, 2 steps) to 14 min (36 atoms, 98 k-points, 14 steps) on 16 vCPUs (AMD EPYC), summing to 43 min.", "r²SCAN+U single point with band energies, 2 runs (72 atoms, 45 k-points, spin-polarised): 9.3 min (bands at 75 k-points) and 10 min (bands at 126 k-points) on 16 vCPUs (AMD EPYC).", "Together these used 51 vCPU-hours."]}}